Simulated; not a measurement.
{"formula": "BaSrRhAs", "space_group": "Amm2", "property": "plasma frequency and Fermi velocity", "method": {"name": "r²SCAN+rVV10", "program": "The DFT code and BoltzTraP2 26.3.1", "known_error": "In our tests on 28 metals, its plasma frequencies missed the measured ones by 13% in the median and were mostly too high, most of all in the magnets Fe and FeSn, at 1.7 and 2.6 times the measured."}, "notes": ["BoltzTraP2 interpolated the bands from 770 irreducible k-points. The sums over the Fermi surface are at 300 K, without spin–orbit coupling. The plasma frequency is Drude's, unscreened. All electrons are taken to have one mean free path λ, which isn't calculated. Correlations that make electrons heavier are left out."], "caution": "Some of these results are doubtful; see the notes after them.", "values": {"plasma_frequency_eV": 0.69, "rms_fermi_velocity_1e5_m_per_s": 2.43, "resistivity_times_mean_free_path_1e-16_ohm_m2": 299, "lowest_plasma_frequency_eV": 0.44, "highest_plasma_frequency_eV": 0.98, "resistivity_times_mean_free_path_along_best_axis_1e-16_ohm_m2": 203, "resistivity_times_mean_free_path_along_worst_axis_1e-16_ohm_m2": 455}, "structure": {"cell": {"a": 4.679, "b": 4.755, "c": 10.003}, "sites": [["Ba", "2a", 0, 0, 0], ["Sr", "2b", 0.5, 0, 0.2972], ["Rh", "2a", 0, 0, 0.7058], ["As", "2b", 0.5, 0, 0.6109]], "relaxed_in": "r²SCAN+rVV10", "starting_structure": "a calculated one from the Alexandria database"}, "ground_state": {"method": "r²SCAN+rVV10", "program": "dft", "energy_above_hull_meV_per_atom": 97, "magnetic_order": "none"}, "notes_on_the_results": {"notes": ["The plasma frequency is 0.98 eV along a, 0.53 along b and 0.44 along c, with a root mean square of 0.69. On their own k-mesh, these sums have 0.086 states per eV and atom at the Fermi level.", "The resistivity times λ is 203 × 10⁻¹⁶ Ω m² along a, 342 along b and 455 along c, with a harmonic mean of 299.", "In this method it has few carriers, whose number rests on a slight overlap of the bands, so these figures are only rough.", "The remaining notes are on the crystal's structure and ground state.", "The ground state's bands, in r²SCAN+rVV10, touch or overlap only slightly, and that functional can close a real gap."]}, "run_times": {"this_property": ["r²SCAN+rVV10 single point with band energies (4 atoms, 420 k-points, bands at 125 k-points): 17 s on 4 vCPUs (AMD EPYC).", "r²SCAN+rVV10 single point with band energies, 4 runs (4 atoms, 420 k-points): from 9 s (bands at 320 k-points) to 13 s (bands at 770 k-points) on 16 vCPUs (AMD EPYC), summing to 42 s.", "BoltzTraP2, band interpolation and Boltzmann transport, 3 runs (4 atoms, 2 bands): from 2 s (125 irreducible k-points) to 4 s (770 irreducible k-points) on 4 vCPUs (Intel Xeon), summing to 8 s.", "Together these used 13 vCPU-minutes."]}}